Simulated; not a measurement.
{"formula": "Zn3Mn2Ta4O16", "space_group": "P1", "property": "magnetic ground state among collinear orders", "method": {"name": "r²SCAN+U (U = 1.7 eV on Mn)", "program": "dft", "known_error": "On oxides and halides with a U in our tests, it told rightly whether a magnet has a net moment or is an antiferromagnet in 158 of 184, missed measured ordered moments by 0.3 μB on average, and gave an order to 10 of 11 that really have none. Its competing phases and elements may have used any of our builds. Put on one zero, their energies agreed within 0.13 meV per atom in nine of ten, but about one magnetic run in fifty ended in another state."}, "notes": ["The moments are spins alone, and a site's is that within a sphere whose radius is about 0.4 of its atom's shortest bond.", "A label such as Mn1 counts that element's sites, in the structure's order.", "The values with spin–orbit coupling rest on a further run, with no atom moved and the spins started along c. All the others leave it out.", "In our tests on oxides, the gap in r²SCAN with a U missed measured ones by 0.5 eV on average, and was about as often too wide as too narrow."], "caution": "Some of these results are doubtful; see the notes after them.", "structure": {"cell": {"a": 5.135, "b": 5.849, "c": 9.934, "alpha": 75.11, "beta": 89.55, "gamma": 87.63}, "sites": [["Zn", "1a", 0, 0, 0], ["Zn", "1a", 0.0468, 0.4444, 0.1183], ["Zn", "1a", 0.533, 0.1056, 0.1268], ["Mn", "1a", 0.0166, 0.2136, 0.5681], ["Mn", "1a", 0.5069, 0.9152, 0.5715], ["Ta", "1a", 0.0221, 0.8408, 0.3387], ["Ta", "1a", 0.5081, 0.2884, 0.8047], ["Ta", "1a", 0.5277, 0.5176, 0.3281], ["Ta", "1a", 0.9879, 0.6087, 0.8028], ["O", "1a", 0.1046, 0.717, 0.9543], ["O", "1a", 0.184, 0.2836, 0.9191], ["O", "1a", 0.1846, 0.0058, 0.4604], ["O", "1a", 0.2023, 0.5327, 0.4342], ["O", "1a", 0.3193, 0.599, 0.7025], ["O", "1a", 0.3373, 0.8338, 0.2211], ["O", "1a", 0.339, 0.1221, 0.6753], ["O", "1a", 0.3972, 0.3601, 0.2027], ["O", "1a", 0.6274, 0.0283, 0.9502], ["O", "1a", 0.6835, 0.4853, 0.9075], ["O", "1a", 0.6868, 0.7713, 0.4363], ["O", "1a", 0.7097, 0.2631, 0.4541], ["O", "1a", 0.8182, 0.876, 0.6799], ["O", "1a", 0.8415, 0.3635, 0.6955], ["O", "1a", 0.8445, 0.6372, 0.2244], ["O", "1a", 0.9106, 0.1128, 0.1823]], "relaxed_in": "r²SCAN+U (U = 1.7 eV on Mn)", "starting_structure": "a calculated one from the Materials Project"}, "values": {"magnetic_order": "ferrimagnetic", "kind_of_order_is_decided_in_this_method": true, "net_moment_μB_per_formula_unit": 0.0, "site_moments_μB": {"Mn1": 3.35, "Mn2": -3.35, "O5": -0.03, "O12": -0.04, "O13": 0.05}, "with_spin_orbit": {"sizes_of_spin_moments_μB": {"Mn": 3.35}}, "without_it_on_the_same_k_points": {"sizes_of_spin_moments_μB": {"Mn": 3.35}}, "list_of_orders": [{"order": "spins opposed in all of the Mn1–Mn2 pairs at 3.00 Å, none at 3.20 Å, none at 4.78 Å and none of the Mn1–Mn1 pairs at 9.94 Å", "energy_meV_per_magnetic_atom": -9.3}, {"order": "the ground state's order (spins opposed in all of the Mn1–Mn2 pairs at 3.00 Å, all at 3.20 Å, all at 4.78 Å and none of the Mn1–Mn1 pairs at 9.94 Å)", "energy_meV_per_magnetic_atom": -9.3}, {"order": "spins opposed in all of the Mn1–Mn2 pairs at 3.00 Å, all at 3.20 Å, none at 4.78 Å and none of the Mn1–Mn1 pairs at 9.94 Å", "energy_meV_per_magnetic_atom": -9.3}, {"order": "parallel spins", "energy_meV_per_magnetic_atom": 0}]}, "ground_state": {"method": "r²SCAN+U", "program": "dft", "energy_above_hull_meV_per_atom": 53}, "notes_on_the_results": {"notes": ["By their coarse meshes of k-points, the list's energies can be several meV off.", "Its opposed Mn moments are equal, as in an antiferromagnet, and it counts as ferrimagnetic only because no symmetry relates their sites. Spins are opposed in all of the Mn1–Mn2 pairs at 3.00 Å and in all at 3.20 Å.", "This is the lowest state found from 16 collinear starts. The list's distances and energies, per Mn, are from rougher runs with fewer k-points, on the structure relaxed from parallel spins. With the two compared states relaxed and with the full k-points, this state lies 9.6 meV per Mn below parallel spins. The list leaves out further states, from −9.3 up.", "The electrons with a U may settle in several states, and this is the lowest that a search found in this cell."]}}